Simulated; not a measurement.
{"fragment": "CH2C(CH)O", "formula": "C3H3O", "face": "Pt(111)", "about": "Part of a network of reactions for the thermal atomic layer deposition of Pt on itself. The slab was cut from the crystal at rev-vdW-DF2's lattice (a = 3.954 Å), and is 6.8 Å thick, with its lowest 50% of atoms held. In rev-vdW-DF2's tests of this slab with Cl, CO and an adatom, a finer k-mesh than the energies' moved an energy of adsorption by up to 0.02 eV (1.5%), a wider cell (where the site was the same) by 0.03 eV (1.7%), and more held layers by 0.04 eV (2.7%), where the percentages are of those energies' mean size.", "method": "Plane-wave PAW DFT. rev-vdW-DF2 made the structures and vibrations, from starts that learned potentials proposed, and r²SCAN+rVV10, optB88-vdW and RPBE are single points on those structures. optB88-vdW is close kin to rev-vdW-DF2, so their agreement shows little, and RPBE has no dispersion, so it binds large fragments too weakly. A star marks what is adsorbed. Each fragment is alone in its cell on a clean face, where a film that grows is crowded and rough. Energies are electronic, with no zero-point energy unless they say so. The slab is Pt76, with its lowest 38 atoms held, in a cell of 1.29 nm² by 25 Å, with a dipole correction. Its k-mesh is 2×2 shifted for structures and 3×3 shifted for energies, which are extrapolated from a Gaussian smearing of 0.2 eV. Each energy had a search for lower electronic states. rev-vdW-DF2's also tested for a magnet, and the other methods have spin only where it found one. Free molecules and solids were relaxed in rev-vdW-DF2 too, in cells and meshes of their own, and each method has one cutoff for them and the slab. Atoms count as bonded within 1.22 times the sum of their covalent radii plus 0.1 Å, and hollows of different stacking aren't told apart. Wavenumbers are with the slab held still, so by the reduced mass the stretch of a bond to one of its atoms is too low, by up to about half where that atom is much the lighter.", "search": "The learned potential PET-MAD relaxed 112 starts, which were made by docking it at random sites. It then tried 64 changes to the lowest. Another learned potential relaxed 144 more starts. DFT relaxed 5 of the proposed structures.", "known_errors": ["Against 9 binding energies of H, O and small molecules on Ru, Rh and Ir, derived from measurements, the mean absolute error was 0.33 eV (29% of the mean size) in rev-vdW-DF2, 0.49 (43%) in r²SCAN+rVV10, 0.33 (29%) in optB88-vdW and 0.29 (25%) in RPBE. In rev-vdW-DF2, all of them were too strong. RPBE's error is mostly that of NH₃ and two alkanes, which it binds too weakly or not at all. In rev-vdW-DF2, 7 differences between them of over 0.2 eV (0.61 on average) were 25% off, and 100% had the right sign. So rev-vdW-DF2 missed our pass mark (0.2 eV and 25%, with differences under 50% off and 85% right in sign). Trends between faces are barely tested. No measured case had a halogen, a precursor or a large ligand, or was on Mo or a compound.", "A random 75 early fragments were searched again, about three times as hard and from another seed. In rev-vdW-DF2 that found a state over 0.1 eV lower (3% of a mean formation energy) in 6 of them, by at most 0.8 eV. The larger ones among them had had about 50 to 65 starts on PET-MAD, where later ones have 112."], "first_starts_that_became_something_else_on_PET-MAD": {"cyclo[C(O)CH2CH]*": 4, "CH2CHCO*": 2}, "formation_energy_eV": {"reaction": "3 CH4(g) + H2O(g) → CH2C(CH)O* + 5.5 H2(g)", "rev-vdW-DF2": 3.43, "r²SCAN+rVV10": 3.67, "optB88-vdW": 3.4, "RPBE": 4.65, "range": "1.25 eV, 33% of their mean size (0.27 eV without RPBE)", "signs": "agree"}, "in_rev-vdW-DF2": {"bonded": "C to 2 Pt; C to 1 Pt", "bonds_to_the_slab_Å": {"C1–Pt(s)": [2.06, 2.07], "C4–Pt(s)": [2.07]}, "own_bonds_Å": {"C1–H2": 1.1, "C1–C3": 1.5, "C3–C4": 1.51, "C4–H5": 1.1, "C4–H6": 1.1, "C3–O7": 1.22}, "bader_charge_e": -0.12, "bader_charges_e": {"C1": -0.18, "H2": 0.07, "C3": 0.98, "C4": -0.08, "H5": 0.06, "H6": 0.06, "O7": -1.03}, "work_function_eV": {"clean": 5.95, "with_it": 6.12}, "d_band_centre_of_the_bonded_atoms_when_clean_eV": -2.18, "largest_move_of_a_slab_atom_Å": 0.15, "wavenumbers_cm-1": "23 117 129 317 350 360 498 623 646 713 792 848 1042 1087 1121 1181 1355 1649 2939 2942 3004", "poses_and_their_eV_above_it_on_the_structures_mesh": [["C to 2 Pt; C to 1 Pt", 0.0], ["C to 2 Pt; C to 1 Pt", 0.02], ["C to 2 Pt; C to 1 Pt (×2); O to 1 Pt", 0.35]], "structure_Å": "C1 0.00 0.00 1.66; H2 0.96 0.11 2.19; C3 -1.11 -0.25 2.64; C4 -2.54 -0.26 2.18; H5 -3.04 0.65 2.53; H6 -3.07 -1.13 2.61; O7 -0.83 -0.43 3.81; Pt(s) -0.01 -1.41 0.15; Pt(s) -0.34 1.36 0.15; Pt(s) -2.66 -0.31 0.11"}, "run_times": ["a search for a fragment's poses with the learned potential PET-MAD (83 atoms): 406 s on 16 vCPUs (AMD EPYC).", "relaxations with a learned potential, and not DFT (83 atoms): 23 s on one shared H100.", "rev-vdW-DF2 relaxation of a slab, 6 runs (76 to 83 atoms): 85 to 372 s each on 16 vCPUs (AMD EPYC, Intel Xeon).", "rev-vdW-DF2 single point on a slab, with a search for lower electronic states, 3 runs (76 to 83 atoms): 26 to 1,477 s each on 16 vCPUs (AMD EPYC, Intel Xeon).", "r²SCAN+rVV10 single point on a slab, with a search for lower electronic states, 2 runs (76 to 83 atoms): 201 to 480 s each on 16 vCPUs (AMD EPYC, Intel Xeon).", "optB88-vdW single point on a slab, with a search for lower electronic states, 2 runs (76 to 83 atoms): 90 to 106 s each on 16 vCPUs (AMD EPYC).", "RPBE single point on a slab, with a search for lower electronic states, 2 runs (76 to 83 atoms): 65 to 88 s each on 16 vCPUs (AMD EPYC, Intel Xeon).", "rev-vdW-DF2 force constants of an adsorbate by finite differences in the DFT code, 2 runs (83 atoms): 648 to 803 s each on 16 vCPUs (AMD EPYC, Intel Xeon)."]}